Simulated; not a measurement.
{"formula": "Ti4Mn2Si5", "space_group": "Ibam", "property": "electric field gradients and quadrupole couplings", "method": {"name": "r²SCAN", "program": "dft", "known_error": "In our tests on 74 crystals, none a known magnet or with a U, 83 quadrupole couplings lay typically 10% from the measured ones, but small ones can be far off, and in four salts with nearly degenerate d orbitals Fe's Mössbauer splittings were mostly 1.6 to 3 times too large."}, "notes": ["The gradients are for atoms at rest. Vzz is the tensor's principal value of largest size. A coupling is the size of eQVzz/h, for the isotope's tabulated quadrupole moment Q (Stone, IAEA, INDC(NDS)-0833, 2021). A site's number counts its element's sites in the structure's order.", "The gradients are those of the magnetic state, whose order, uneven filling of the orbitals or slight distortion can give a site a gradient or an asymmetry that the structure's symmetry forbids. Where it makes a site's atoms differ, the largest is given. An NQR line leaves out the hyperfine field of that order, which would split it.", "The remaining notes are on the crystal's structure and ground state.", "r²SCAN can give a metal moments that are too large, or that the real one lacks, and can choose the wrong order."], "caution": "Some of these results are doubtful; see the notes after them.", "values": {"sites": {"Ti1": {"Vzz_1e21_V_per_m2": -1.7, "asymmetry": 0.22, "isotope": "49Ti", "quadrupole_coupling_size_MHz": 10.1, "highest_NQR_line_MHz": 2.16}, "Ti2": {"Vzz_1e21_V_per_m2": -3.12, "asymmetry": 0.14, "isotope": "49Ti", "quadrupole_coupling_size_MHz": 18.6, "highest_NQR_line_MHz": 3.98}, "Mn": {"Vzz_1e21_V_per_m2": -5.04, "asymmetry": 0.79, "Vzz_axis": "along c (towards a neighbouring Mn)", "isotope": "55Mn", "quadrupole_coupling_size_MHz": 40.2, "highest_NQR_line_MHz": 11.0}, "Si1": {"Vzz_1e21_V_per_m2": 3.73, "asymmetry": 0.99}, "Si2": {"Vzz_1e21_V_per_m2": -4.07, "asymmetry": 0.39}, "Si3": {"Vzz_1e21_V_per_m2": 3.59, "asymmetry": 0.85}}}, "structure": {"cell": {"a": 7.705, "b": 15.984, "c": 4.924}, "sites": [["Ti", "8j", 0.1089, 0.1408, 0], ["Ti", "8j", 0.245, 0.4358, 0], ["Mn", "8g", 0, 0.3084, 0.25], ["Si", "4a", 0, 0, 0.25], ["Si", "8j", 0.0838, 0.5682, 0], ["Si", "8j", 0.204, 0.7827, 0]], "relaxed_in": "r²SCAN", "starting_structure": "a calculated one from the Alexandria database"}, "ground_state": {"method": "r²SCAN", "program": "dft", "energy_above_hull_meV_per_atom": 14, "magnetic_order": "antiferromagnetic"}, "notes_on_the_results": {"notes": ["By Löwdin's projections, Mn's d orbitals hold 5.92 electrons, and dxy + dx²−y² − (dxz + dyz)/2 − dz² is −0.09, with z along the axis of Vzz. These counts move charge from anions to cations, so they compare only between sites with like neighbours, and to about 0.03 electron. A positive imbalance makes Vzz more positive, but uneven p orbitals, which aren't counted, often outweigh it.", "At Ti1, Ti2, Si1, Si2 and Si3, a coarser mesh of k-points may change the gradient by up to a quarter, or by 0.04 × 10²¹ V/m² where it is small.", "Where the asymmetry is near 1, Vzz's sign and axis say little."]}, "run_times": {"this_property": ["r²SCAN single point with electric field gradients, 2 runs (44 atoms, spin-polarised): 58 s (100 k-points) and 90 s (160 k-points) on 16 vCPUs (AMD EPYC).", "r²SCAN single point (44 atoms, 160 k-points, spin-polarised): 2.9 min on 16 vCPUs (AMD EPYC).", "Together these used 86 vCPU-minutes."]}}